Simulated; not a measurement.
{"formula": "C8H16CuIN2", "space_group": "C222_1", "property": "band gap", "method": {"name": "HSE06, without phonons or spin–orbit coupling, but for the values that name the coupling", "program": "dft", "known_error": "In our tests on crystals of molecules or rare-gas atoms, HSE06's gap was 2 to 4.6 eV narrower than our G₀W₀'s and 3.8 narrower than one measured band gap, though 0.3 above one edge of absorption."}, "notes": ["The change that spin–orbit coupling makes to the gap is from HSE06 made self-consistent with it.", "Coordinates of k are in the reciprocal axes of the conventional cell.", "The remaining notes are on the crystal's structure and ground state.", "r²SCAN binds monovalent Cu in halides too weakly against divalent Cu and the metal, by 0.3 to 0.5 eV for each Cu atom in our tests against measurement. So it makes the real CuCl, CuBr and CuI unstable, and halides with less Cu too stable."], "values": {"band_gap_eV": 4.29, "gap_type": "indirect, but nearly direct", "valence_top_at": "zone-boundary point k = (0, 1, 0)", "conduction_bottom_at": "Γ", "least_direct_gap_eV": 4.32, "least_direct_gap_at": "Γ", "band_gap_with_spin_orbit_eV": 4.27, "least_direct_gap_with_spin_orbit_eV": 4.29}, "structure": {"cell": {"a": 8.867, "b": 12.865, "c": 9.562}, "sites": [["N", "8c", 0.165, 0.0451, 0.1334], ["H", "8c", 0.0854, 0.347, 0.414], ["H", "8c", 0.0976, 0.4714, 0.6239], ["H", "8c", 0.0696, 0.1684, 0.9197], ["H", "8c", 0.0886, 0.1968, 0.1714], ["H", "8c", 0.1544, 0.0278, 0.2372], ["H", "8c", 0.2082, 0.3665, 0.2717], ["H", "8c", 0.2122, 0.3152, 0.6668], ["H", "8c", 0.2008, 0.269, 0.9491], ["Cu", "4a", -0.0069, 0, 0], ["C", "8c", 0.1973, 0.3763, 0.3849], ["C", "8c", 0.1985, 0.4919, 0.4208], ["C", "8c", 0.1821, 0.1856, 0.9626], ["C", "8c", 0.1821, 0.1588, 0.1175], ["I", "4a", 0.7213, 0, 0]], "relaxed_in": "r²SCAN+rVV10", "starting_structure": "a measured one from the Crystallography Open Database"}, "ground_state": {"method": "r²SCAN+rVV10", "program": "dft", "energy_above_hull_meV_per_atom": 111, "band_gap_eV": 3.01, "band_gap_with_spin_orbit_eV": 2.99, "magnetic_order": "none"}, "run_times": {"this_property": ["HSE06 single point with band energies (56 atoms, 16 k-points, bands at 4 k-points): 81 s on 16 vCPUs (Intel Xeon).", "HSE06 single point (56 atoms, 8 k-points): 30 s on 16 vCPUs (Intel Xeon).", "HSE06+SOC single point (56 atoms, 8 k-points): 3.2 min on 16 vCPUs (Intel Xeon).", "Together these used 82 vCPU-minutes."]}}